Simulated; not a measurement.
{"formula": "HgC12N6H8Br2", "space_group": "P-1", "property": "Seebeck coefficient against doping and temperature", "of": {"carriers": "holes"}, "method": {"name": "Boltzmann equation at a constant relaxation time, on HSE06's bands with spin–orbit coupling, as our own script fitted them to its levels and r²SCAN's", "program": "The DFT code and BoltzTraP2 26.3.1", "known_error": "In our only tests with gaps over 1 eV in r²SCAN, on three oxides and TiCoSb, whose gaps reach 2.2 eV, it fell short of all 14 measured coefficients, typically by a third."}, "notes": ["BoltzTraP2 interpolated the bands from 186 k-points that symmetry leaves distinct, and misses further points near the edges by about 1 meV.", "Each mass is that of one parabolic band with as many holes and the same conductivity or Seebeck coefficient.", "While one sign of carrier conducts, the coefficient depends on how the relaxation time changes with energy, and not on its length. The second set of values has scattering in proportion to the density of states, which in doped crystals missed measurements by more, nearly always falling short, and sometimes had the wrong sign.", "The highest power factor is sought among the dopings of 10¹⁷ to 10²¹ per cm³ that give the coefficient the carriers' own sign, and leave the Fermi level within 0.5 eV of the gap.", "Doping only moves the Fermi level in the static crystal's bands, which is crude at 10²¹ per cm³. Phonon drag and polarons are left out, and whether the crystal can be so doped or so heated isn't calculated.", "The remaining notes are on the crystal's structure and ground state.", "The gap in r²SCAN+rVV10 is typically 20 to 30% too narrow, by our tests."], "caution": "Some of these results are doubtful; see the notes after them.", "values": {"net_doping_per_cm3": [1e+18, 1e+19, 1e+20, 1e+21], "seebeck_coefficient_microvolt_per_K": {"300 K": [629, 431, 238, 71], "600 K": [699, 501, 303, 111], "900 K": [731, 532, 334, 135]}, "seebeck_coefficient_with_scattering_by_density_of_states_microvolt_per_K": {"300 K": [566, 370, 186, 44], "600 K": [661, 463, 268, 91], "900 K": [704, 506, 308, 116]}, "seebeck_coefficient_by_axis_microvolt_per_K": {"best conducting": {"300 K": [638, 440, 247, 80], "600 K": [709, 510, 313, 118], "900 K": [736, 537, 338, 136]}, "second": {"300 K": [606, 408, 213, 21], "600 K": [660, 461, 262, 59], "900 K": [696, 497, 298, 102]}, "third": {"300 K": [553, 355, 162, 31], "600 K": [667, 469, 278, 162], "900 K": [800, 602, 410, 265]}}, "conductivity_over_relaxation_time_1e18_per_ohm_m_s": {"300 K": [0.014, 0.14, 1.3, 10], "600 K": [0.011, 0.11, 1.0, 8.5], "900 K": [0.0082, 0.082, 0.8, 6.7]}, "conductivity_over_relaxation_time_by_axis_1e18_per_ohm_m_s": {"best conducting": {"300 K": [0.03, 0.3, 3.0, 26], "600 K": [0.026, 0.26, 2.5, 22], "900 K": [0.021, 0.2, 2.0, 17]}, "second": {"300 K": [0.0095, 0.094, 0.89, 4.7], "600 K": [0.0057, 0.057, 0.54, 3.3], "900 K": [0.0037, 0.037, 0.35, 2.4]}, "third": {"300 K": [0.001, 0.0098, 0.08, 0.25], "600 K": [0.00046, 0.0046, 0.042, 0.26], "900 K": [0.00039, 0.0039, 0.038, 0.35]}}, "fermi_level_below_the_valence_band_top_eV": {"300 K": [-0.12, -0.06, 0.0, 0.11], "600 K": [-0.31, -0.19, -0.07, 0.09], "900 K": [-0.52, -0.34, -0.15, 0.05]}, "conductivity_mass_in_electron_masses": {"300 K": [2.1, 2.1, 2.1, 2.8], "600 K": [2.7, 2.7, 2.7, 3.3], "900 K": [3.4, 3.4, 3.5, 4.2]}, "seebeck_mass_in_electron_masses": {"300 K": [2.9, 2.9, 2.8, 2.4], "600 K": [2.5, 2.5, 2.4, 2.0], "900 K": [2.1, 2.1, 2.1, 1.7]}, "highest_power_factor_over_relaxation_time_1e10_W_per_m_K2_s": {"300 K": 8.6, "600 K": 13, "900 K": 14}, "doping_at_that_power_factor_per_cm3": {"300 K": 3e+20, "600 K": 4e+20, "900 K": 5e+20}, "seebeck_coefficient_at_that_power_factor_microvolt_per_K": {"300 K": 165, "600 K": 184, "900 K": 191}, "gap_of_these_bands_eV": 2.51}, "structure": {"cell": {"a": 7.424, "b": 7.664, "c": 7.414, "alpha": 114.87, "beta": 92.88, "gamma": 109.2}, "sites": [["Hg", "1a", 0, 0, 0], ["C", "2i", 0.1505, 0.5072, 0.4194], ["C", "2i", 0.3263, 0.5156, 0.3344], ["C", "2i", 0.3436, 0.486, 0.8101], ["C", "2i", 0.3441, 0.2986, 0.6652], ["C", "2i", 0.4886, 0.703, 0.4099], ["C", "2i", 0.4871, 0.3349, 0.1221], ["N", "2i", 0.0037, 0.3211, 0.3566], ["N", "2i", 0.1489, 0.6869, 0.5625], ["N", "2i", 0.3252, 0.3353, 0.1908], ["H", "2i", 0.216, 0.4944, 0.8724], ["H", "2i", 0.2153, 0.1555, 0.6087], ["H", "2i", 0.4844, 0.8446, 0.5277], ["H", "2i", 0.482, 0.1858, 0.0073], ["Br", "2i", 0.1383, 0.8291, 0.1652]], "relaxed_in": "r²SCAN+rVV10", "starting_structure": "a measured one from the Crystallography Open Database"}, "ground_state": {"method": "r²SCAN+rVV10", "program": "dft", "energy_above_hull_meV_per_atom": 337, "magnetic_order": "none"}, "notes_on_the_results": {"notes": ["The bands are r²SCAN's, corrected by a fit to HSE06's own levels at 52 k-points. Near the edges the fit misses a point that is left out of it by about 10 meV, on average.", "The bands have a gap of 2.51 eV, against a gap of 1.35 eV in r²SCAN with spin–orbit coupling.", "Within 0.3 eV of their top, the valence bands have maxima at the zone-boundary point k = (0.5, 0, 0) (one valley). Here k is in the reciprocal axes of the conventional cell. Valleys with a barrier of under 15 meV between them count as one.", "The values without an axis are for grains of all orientations side by side. In so low a symmetry the axes are the conductivity's principal ones, which are found anew at each doping and temperature. It can conduct under 5% as well along the third as it does at best, so the coefficient there is of little use.", "The remaining notes are on the crystal's structure and ground state.", "Its volume ends 6% smaller and its cell's c ends 6% shorter than in the measured structure from which it began. The calculation leaves out thermal and zero-point expansion."]}, "run_times": {"this_property": ["r²SCAN single point (29 atoms, 3×3×3 k-mesh): 17 s on 4 vCPUs (AMD EPYC).", "r²SCAN single point (29 atoms, 120 k-points): 12 s on 16 vCPUs (AMD EPYC).", "r²SCAN single point with band energies, 2 runs (29 atoms, 3×3×3 k-mesh): 6 s (bands at 8 k-points) and 15 s (bands at 124 k-points) on 16 vCPUs (AMD EPYC).", "r²SCAN+SOC single point with band energies, 5 runs (29 atoms, 3×3×3 k-mesh): from 9 s (bands at 18 k-points) to 56 s (bands at 85 k-points) on 16 vCPUs, summing to 2.0 min.", "Gaussian-process model of a hybrid's correction to the bands, 4 runs: 2 s each on 4 vCPUs (Intel Xeon), summing to 8 s.", "HSE06+SOC single point with band energies, 3 runs (29 atoms, 18 k-points, light settings): from 73 s (bands at 12 k-points) to 5.5 min (bands at 18 k-points) on 16 vCPUs, summing to 11 min.", "BoltzTraP2, band interpolation and Boltzmann transport (29 atoms, 9 bands, 186 irreducible k-points): 5 s on 4 vCPUs (Intel Xeon).", "BoltzTraP2, band interpolation and search for valleys (29 atoms, 9 bands, 186 irreducible k-points): 3 s on 4 vCPUs (Intel Xeon).", "Together these used 3.6 vCPU-hours."]}}